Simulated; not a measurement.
{"formula": "KCaBeBr5", "space_group": "C2/c", "property": "band gap", "method": {"name": "HSE06, without phonons or spin–orbit coupling, but for the values that name the coupling", "program": "dft"}, "notes": ["The change that spin–orbit coupling makes to the gap is from HSE06 made self-consistent with it."], "structure": {"cell": {"a": 9.128, "b": 12.069, "c": 9.885, "beta": 114.18}, "sites": [["K", "4e", 0, 0.3575, 0.25], ["Ca", "4a", 0, 0, 0], ["Be", "4e", 0, 0.6859, 0.25], ["Br", "4e", 0, 0.0986, 0.25], ["Br", "8f", 0.1231, 0.2134, 0.6435], ["Br", "8f", 0.1699, 0.4194, 0.9295]], "relaxed_in": "r²SCAN+rVV10", "starting_structure": "a calculated one from the Alexandria database"}, "values": {"band_gap_eV": 5.89, "gap_type": "direct", "valence_top_at": "Γ", "conduction_bottom_at": "Γ", "least_direct_gap_eV": 5.89, "band_gap_with_spin_orbit_eV": 5.77, "least_direct_gap_with_spin_orbit_eV": 5.77}, "ground_state": {"method": "r²SCAN+rVV10", "program": "dft", "energy_above_hull_meV_per_atom": 34, "band_gap_eV": 5.27, "magnetic_order": "none"}, "notes_on_the_results": {"on_the_method": {"known_error": "In our tests on ten ionic halides to which it gave 4 to 6 eV, HSE06 was 1.1 to 2.6 eV narrower than the measured band gap."}}, "run_times": {"this_property": ["HSE06 single point with band energies (16 atoms, 12 k-points, bands at 4 k-points): 12 s on 16 vCPUs (Intel Xeon).", "r²SCAN+SOC single point with band energies (16 atoms, 16 k-points, with a search for the band edges over many further k-points): 24 s on 16 vCPUs (Intel Xeon).", "HSE06+SOC single point (16 atoms, 12 k-points): 67 s on 16 vCPUs (Intel Xeon).", "r²SCAN single point (16 atoms, 3×3×3 k-mesh): 11 s on 4 vCPUs (Intel Xeon).", "r²SCAN single point (16 atoms, 84 k-points): 13 s on 16 vCPUs (Intel Xeon).", "r²SCAN single point with band energies (16 atoms, 3×3×3 k-mesh, bands at 55 k-points): 18 s on 16 vCPUs (Intel Xeon).", "r²SCAN single point with band energies (16 atoms, 3×3×3 k-mesh, bands at 5 k-points): 13 s on 4 vCPUs (Intel Xeon).", "Together these used 37 vCPU-minutes."]}}